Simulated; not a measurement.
{"formula": "YCuSe2", "space_group": "Pnma", "property": "refractive index and optical absorption", "method": {"name": "r²SCAN by independent particles, moved to HSE06's gap, without excitons, local fields, phonons or spin–orbit coupling", "program": "dft", "known_error": "In our tests on 54 crystals with direct gaps over 1.2 eV, it missed the refractive index measured below the gap by 3% on average, while Abbe numbers were about a quarter too high, and absorption near the edge was often only half the measured."}, "notes": ["The onsets share the error of HSE06's gap. In our tests on 80 compounds of Cu or Ag, HSE06 missed the measured gap by 0.35 eV on average, and was usually too narrow.", "The remaining notes are on the crystal's structure and ground state.", "r²SCAN puts Cu's and Ag's filled d levels too high, so such a compound's gap is typically 0.6 to 1.1 eV too narrow, and can close."], "caution": "Some of these results are doubtful; see the notes after them.", "structure": {"cell": {"a": 14.009, "b": 4.103, "c": 6.534}, "sites": [["Y", "4c", 0.1318, 0.25, 0.0083], ["Cu", "4c", 0.4569, 0.25, 0.872], ["Se", "4c", 0.295, 0.25, 0.7476], ["Se", "4c", 0.4573, 0.25, 0.2513]], "relaxed_in": "r²SCAN", "starting_structure": "a calculated one from the Alexandria database"}, "values": {"refractive_index_at_long_wavelengths": 2.73, "electronic_permittivity": 7.47, "refractive_index_at_589_nm": 3.06, "refractive_index_at_589_nm_by_polarisation": {"along a": 2.91, "along b": 3.12, "along c": 3.15}, "birefringence_at_long_wavelengths": 0.13, "birefringence_at_589_nm": 0.242, "abbe_number": null, "onset_of_direct_absorption_at_1_per_μm_eV": 2.53, "onset_above_band_gap_eV": 0.33, "onset_of_direct_absorption_at_10_per_μm_eV": 2.87, "direct_absorption_at_589_nm_per_μm": 0, "efficiency_of_an_ideal_solar_cell_0.5_μm_thick_by_direct_absorption_percent": 10.3}, "ground_state": {"method": "r²SCAN", "program": "dft", "energy_above_hull_meV_per_atom": 13, "magnetic_order": "none"}, "notes_on_the_results": {"notes": ["Every transition is moved up by 0.61 eV, which makes the least direct gap 2.26 eV, as in HSE06. The band gap in HSE06 is 2.20 eV, and without phonons nothing is absorbed between the two.", "The transition across r²SCAN's least direct gap, at Γ, is forbidden or nearly so: its Kane energy 2|p|²/m is under 0.01 eV. The first transition at that point whose mean Kane energy is 1 eV or more lies 0.59 eV higher.", "Some polarisation reaches 1 per μm at 2.50 eV, and at 2.61 eV all of them do, a spread of 0.11 eV. By axis, it is first reached at 2.61 eV along a, 2.55 eV along b and 2.50 eV along c.", "Up to 9 eV, the mean ε₂, smoothed by 0.1 eV, has peaks of 10 at 3.3 eV, 7.5 at 5.4 eV and 7.5 at 6.4 eV.", "The mean index rises by 0.4477 from 656 to 486 nm, for an Abbe number of 4.6, which doesn't count, since the crystal absorbs at or near those wavelengths.", "Sunlight (AM1.5G) offers 10.6 mA/cm² above the band gap of 2.20 eV, of which a film 500 nm thick on a mirror, with no reflection at its front, absorbs 6.0 by direct transitions. With only the radiative loss of a perfect absorber with that gap, a film's efficiency would be 10.3%.", "Spin–orbit coupling, which is left out, narrows the band gap by 0.05 eV, and may move the onsets by as much.", "The remaining notes are on the crystal's structure and ground state.", "Another structure of this formula, one built by analogy with a form of CuScSe₂, in space group C2/m, lies 10 meV per atom below the crystal."]}, "run_times": {"this_property": ["HSE06 single point with band energies (16 atoms, 24 k-points, bands at 7 k-points): 62 s on 16 vCPUs (Intel Xeon).", "r²SCAN single point with independent-particle optics (16 atoms, 48 k-points, 24-point k-mesh for the optics, 214 bands, k·p interpolation between the k-points): 3.2 min on 4 vCPUs (Intel Xeon).", "r²SCAN single point with independent-particle optics (16 atoms, 48 k-points, 1 k-point for the optics, 48 empty bands): 50 s on 4 vCPUs (Intel Xeon).", "Together these used 33 vCPU-minutes."]}}